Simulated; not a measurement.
{"material": "amorphous SiO₂/largely crystalline HfO₂ with an oxide layer of 75% Pm and 25% Lu", "family": "dipole layers between amorphous silica and largely crystalline hafnia", "design": {"dopant": "Pm", "codopant": "Lu", "share": 25}, "added_cations_1e14_per_cm2": {"Lu": 1.81, "Pm": 5.44}, "method": "Learned potentials made this structure. NEP89 quenched the two films, and PET-MAD relaxed them, and then, with every mass set to 25 u, melted the middle of the stack at 5000 K, held it at 3200 K for 4.5 ps, cooled it to 1400 K in 9 ps and then to 100 K, and relaxed it. r²SCAN in our DFT code at 500 eV (PAW, Γ point, dipole correction) then relaxed it for up to 12 steps, towards 0.12 eV/Å. Atoms tagged 0 stayed where the potentials put them, and those tagged 2 moved as one body. The undoped stacks' and crystalline oxides' values were calculated beforehand in our DFT code, with the same PAW files. A threshold shift is the vacuum step of a blank, which is the same stack with a layer of HfO₂, less this stack's. The learned potential is poor for open 4f shells, so it melted La in place of Pm, and only the DFT relaxation tells the two apart. There Pm is trivalent, with its 4f electrons held in the core, so their levels are left out of the gap.", "check_against_measurements": "This method missed its check: for six elements, differences between mean shifts were 0.32 V off, where 0.25 was allowed and predicting no change gives 0.44. That supports a large change's direction, and not its size. The other quantities are unchecked. No measured shift was compared for Lu. No measured shift was compared for Pm.", "limits": "There is no silicon channel, gate metal or fixed charge, and the layer was put at the interface by hand. The potentials have no explicit long-range electrostatics. PET-MAD's energies favour large dipoles more than r²SCAN's do, so it probably exaggerates differences between layers. The slab's free faces can set its gap. The melt's height is fixed by an assumed volume for each oxide, which the added thickness mostly repeats.", "note": "This is one small glass. Its step scatters from glass to glass by 0.6 to 1.2 V, depending on the layer, so only the mean of many is a prediction. A state's shares are as our DFT code divides it among the atoms, and another division would give other shares.", "caution": "Some of these results are doubtful; see the notes after them.", "zero_of_the_shifts": "The blank only adds HfO₂ to HfO₂, which should shift nothing, yet its vacuum step lies 0.26 ± 0.05 V from that of the stack with no layer, for an unknown cause. So the zero of these shifts is unsure by about that much, and those from the blank were mostly more negative than the measured ones.", "threshold_shift_of_all_cells_V": {"mean": -0.465, "standard_error": 0.071, "cells": 128, "mean_from_the_stack_with_no_layer": -0.201}, "r2SCAN": {"vacuum_step_hafnia_less_silica_eV": -0.997, "slab_gap_eV": 4.04, "highest_filled_state_shares": {"O": 0.95, "Si": 0.0, "Hf": 0.04, "Pm": 0.01, "Lu": 0.0}, "lowest_empty_state_shares": {"O": 0.39, "Si": 0.0, "Hf": 0.6, "Pm": 0.0, "Lu": 0.0}, "threshold_shift_V": 0.2, "largest_force_left_eV_per_angstrom": 0.105, "dopants": {"Lu": {"effective_coordination_number": 5.06, "oxygen_bond_angstrom": 2.191, "share_of_its_oxygens_on_Si": 0.73, "share_of_its_oxygens_on_Hf": 0.36}, "Pm": {"effective_coordination_number": 5.78, "oxygen_bond_angstrom": 2.425, "share_of_its_oxygens_on_Si": 0.46, "share_of_its_oxygens_on_Hf": 0.57}}, "Si_O_Si_bridges": 41, "oxygens_on_one_Si": 14, "O_O_bonds": 0}, "structure_from_the_learned_potentials": {"cell_angstrom": [10.5, 10.5, 29.0], "elements": "O Si O O Si O O O Si O O O Si Si O O Si O O Si Si Si O O O O O O O Si Si O O Si O Si Si O Si O O O O O O O Si O O Si O Si O Si O Si O O O Si O O O Si O O Si Si O O O O O O Hf O O Hf O Hf O Hf O O Hf O O O O O O Hf O O Hf Hf O O Hf O Hf O O O O O O Hf Hf Hf O Hf O Hf Hf O Hf O O O O Hf O O O Hf Hf O O Hf O O O Hf O O Hf O O O Hf O O O O Pm O Lu Pm O Pm Lu O O O Pm Pm Pm O O O O O O", "tags": "11101001111001111000000001101101110011010000100011111010011010010000101122212222121121212211212111112211211111222112112211221221122212111222122111111111111111111111", "positions_angstrom": [[1.74, 8.646, 11.182], [0.279, 9.294, 11.549], [5.991, 6.167, 9.06], [5.727, 4.44, 7.197], [3.255, 8.014, 11.438], [9.86, 3.636, 5.797], [4.069, 10.345, 7.536], [7.808, 8.156, 10.463], [2.104, 2.493, 10.269], [6.87, 3.742, 9.52], [7.32, 7.248, 12.972], [3.89, 1.062, 5.193], [5.192, 7.603, 5.981], [6.912, 1.293, 12.415], [1.849, 3.877, 9.434], [3.264, 5.726, 8.885], [1.679, 5.468, 8.972], [2.062, 2.992, 5.546], [9.553, 6.292, 5.955], [6.739, 4.906, 8.355], [4.602, 10.347, 5.991], [10.162, 10.208, 6.423], [0.714, 2.523, 7.734], [4.682, 3.587, 5.109], [3.867, 2.398, 7.452], [2.01, 7.064, 14.513], [2.374, 2.677, 11.843], [0.279, 1.008, 5.626], [8.733, 2.061, 8.772], [8.694, 8.805, 9.256], [3.622, 2.554, 5.832], [0.729, 5.957, 10.204], [9.779, 8.241, 12.366], [8.406, 7.539, 11.836], [6.201, 0.14, 6.158], [4.479, 6.776, 8.825], [2.271, 5.967, 13.357], [0.662, 1.656, 10.129], [4.22, 1.172, 8.478], [3.219, 1.42, 9.703], [7.399, 4.626, 5.221], [4.439, 8.884, 5.283], [8.222, 4.952, 7.668], [5.248, 6.187, 5.187], [5.833, 1.398, 8.916], [1.017, 6.368, 7.663], [5.783, 4.693, 5.604], [9.318, 7.638, 8.291], [0.693, 5.628, 12.86], [10.416, 5.312, 11.447], [4.113, 8.8, 12.511], [5.542, 5.222, 15.573], [0.446, 0.062, 12.522], [8.778, 4.847, 6.122], [6.624, 10.284, 12.762], [7.301, 9.563, 6.661], [8.658, 9.953, 5.882], [9.938, 3.788, 11.512], [3.036, 6.478, 12.022], [10.303, 7.266, 7.047], [7.604, 1.505, 10.921], [10.142, 0.188, 7.977], [4.367, 7.405, 7.352], [7.228, 2.112, 9.473], [7.586, 9.566, 8.264], [0.325, 8.695, 6.393], [10.347, 1.604, 8.745], [0.586, 2.57, 6.118], [8.933, 6.023, 11.45], [6.732, 8.081, 6.258], [9.897, 9.515, 10.152], [4.095, 7.834, 10.014], [8.74, 9.447, 21.876], [5.241, 6.725, 22.076], [1.742, 8.199, 23.461], [6.832, 4.67, 19.72], [3.483, 1.803, 23.885], [10.488, 0.362, 22.355], [5.234, 4.195, 21.879], [10.488, 5.611, 22.362], [5.257, 6.369, 18.318], [5.243, 8.198, 23.466], [3.299, 0.266, 20.172], [10.327, 0.104, 20.245], [6.989, 0.361, 22.362], [4.154, 4.725, 16.292], [6.987, 1.8, 23.89], [7.136, 0.177, 20.288], [10.491, 9.494, 23.828], [1.739, 6.724, 22.074], [6.754, 9.626, 15.513], [10.054, 1.26, 18.352], [1.737, 1.475, 22.069], [8.338, 7.452, 16.841], [8.735, 2.947, 23.466], [1.516, 9.207, 19.779], [7.16, 7.641, 19.694], [5.003, 1.551, 14.95], [8.843, 3.766, 19.687], [4.592, 2.436, 19.661], [1.735, 2.946, 23.463], [6.994, 9.494, 23.839], [3.029, 3.807, 18.341], [1.249, 5.319, 16.425], [3.49, 7.054, 23.885], [0.03, 2.706, 19.727], [8.812, 10.001, 18.198], [5.504, 0.625, 19.29], [5.092, 0.16, 16.264], [2.321, 3.729, 16.334], [10.487, 1.8, 23.886], [3.489, 5.611, 22.36], [8.74, 6.725, 22.074], [8.63, 9.458, 16.294], [4.871, 7.729, 19.708], [8.738, 1.478, 22.073], [2.636, 1.862, 18.892], [1.288, 10.431, 18.195], [3.493, 9.497, 23.837], [10.492, 7.052, 23.89], [3.796, 5.823, 20.325], [7.437, 6.231, 18.15], [5.246, 9.445, 21.88], [5.239, 1.474, 22.076], [6.302, 1.169, 17.565], [8.742, 8.198, 23.463], [6.988, 5.61, 22.364], [3.618, 1.071, 17.443], [2.052, 2.256, 14.802], [3.488, 0.361, 22.359], [6.978, 4.243, 23.84], [1.745, 9.446, 21.876], [9.167, 5.386, 18.714], [5.235, 2.949, 23.465], [1.17, 2.267, 17.354], [10.34, 8.802, 15.561], [8.711, 9.006, 19.903], [8.729, 4.197, 21.882], [6.992, 7.051, 23.891], [1.735, 4.196, 21.88], [4.781, 4.418, 19.42], [10.48, 4.243, 23.836], [3.484, 4.246, 23.837], [8.468, 2.571, 18.166], [5.849, 4.245, 14.315], [1.567, 0.118, 15.812], [3.629, 9.332, 15.754], [4.006, 2.816, 13.51], [10.11, 6.394, 15.222], [5.222, 9.299, 18.512], [3.281, 7.141, 16.53], [5.804, 8.595, 13.703], [8.893, 4.375, 14.521], [2.9, 4.625, 13.974], [2.967, 8.016, 19.068], [7.67, 2.65, 15.863], [0.199, 2.223, 13.015], [7.519, 4.3, 12.651], [5.728, 2.426, 12.316], [9.508, 0.904, 16.186], [8.052, 2.011, 13.411], [10.42, 8.012, 19.804], [5.294, 6.793, 15.228], [6.778, 4.917, 16.647]]}, "structure_after_r2SCAN": {"cell_angstrom": [10.5, 10.5, 29.0], "elements": "O Si O O Si O O O Si O O O Si Si O O Si O O Si Si Si O O O O O O O Si Si O O Si O Si Si O Si O O O O O O O Si O O Si O Si O Si O Si O O O Si O O O Si O O Si Si O O O O O O Hf O O Hf O Hf O Hf O O Hf O O O O O O Hf O O Hf Hf O O Hf O Hf O O O O O O Hf Hf Hf O Hf O Hf Hf O Hf O O O O Hf O O O Hf Hf O O Hf O O O Hf O O Hf O O O Hf O O O O Pm O Lu Pm O Pm Lu O O O Pm Pm Pm O O O O O O", "tags": "11101001111001111000000001101101110011010000100011111010011010010000101122212222121121212211212111112211211111222112112211221221122212111222122111111111111111111111", "positions_angstrom": [[1.618, 8.608, 11.105], [0.187, 9.258, 11.552], [5.987, 6.166, 9.061], [5.727, 4.44, 7.197], [3.131, 7.989, 11.357], [9.86, 3.636, 5.797], [4.069, 10.345, 7.536], [7.728, 8.141, 10.404], [2.084, 2.507, 10.205], [6.87, 3.741, 9.514], [7.22, 7.218, 12.897], [3.89, 1.062, 5.193], [5.192, 7.603, 5.981], [6.785, 1.308, 12.26], [1.859, 3.866, 9.348], [3.253, 5.733, 8.882], [1.668, 5.459, 8.94], [2.062, 2.992, 5.546], [9.553, 6.292, 5.955], [6.739, 4.906, 8.355], [4.602, 10.347, 5.991], [10.162, 10.208, 6.423], [0.714, 2.523, 7.734], [4.682, 3.587, 5.109], [3.867, 2.398, 7.452], [1.707, 7.197, 14.179], [2.258, 2.77, 11.764], [0.279, 1.008, 5.626], [8.738, 2.081, 8.72], [8.664, 8.797, 9.245], [3.622, 2.554, 5.832], [0.619, 5.881, 10.115], [9.686, 8.149, 12.323], [8.302, 7.486, 11.756], [6.201, 0.14, 6.158], [4.479, 6.776, 8.825], [2.061, 5.979, 13.197], [0.653, 1.64, 10.126], [4.22, 1.172, 8.478], [3.207, 1.421, 9.695], [7.399, 4.626, 5.221], [4.439, 8.884, 5.283], [8.222, 4.952, 7.668], [5.248, 6.187, 5.187], [5.83, 1.412, 8.865], [1.017, 6.368, 7.663], [5.783, 4.693, 5.604], [9.318, 7.638, 8.291], [0.532, 5.489, 12.713], [10.248, 5.218, 11.3], [3.942, 8.816, 12.426], [5.203, 5.295, 15.288], [0.334, 0.017, 12.539], [8.778, 4.847, 6.122], [6.545, 10.291, 12.629], [7.301, 9.563, 6.661], [8.658, 9.953, 5.882], [9.725, 3.715, 11.31], [2.909, 6.429, 11.886], [10.303, 7.266, 7.047], [7.594, 1.43, 10.824], [10.142, 0.188, 7.977], [4.367, 7.405, 7.352], [7.232, 2.111, 9.419], [7.586, 9.566, 8.264], [0.325, 8.695, 6.393], [10.347, 1.604, 8.745], [0.586, 2.57, 6.118], [8.782, 5.969, 11.328], [6.732, 8.081, 6.258], [9.813, 9.53, 10.169], [4.054, 7.844, 9.984], [8.372, 9.627, 21.365], [4.872, 6.904, 21.564], [1.373, 8.378, 22.95], [6.402, 4.826, 19.117], [3.114, 1.983, 23.374], [10.119, 0.542, 21.844], [4.865, 4.375, 21.368], [10.119, 5.791, 21.851], [4.925, 6.722, 17.716], [4.874, 8.378, 22.955], [2.94, 0.487, 19.694], [9.951, 0.257, 19.753], [6.62, 0.54, 21.851], [3.959, 4.726, 16.26], [6.618, 1.98, 23.379], [6.8, 0.401, 19.808], [10.122, 9.674, 23.317], [1.37, 6.904, 21.562], [6.358, 9.661, 15.328], [9.656, 1.448, 17.859], [1.369, 1.654, 21.558], [8.073, 7.54, 16.335], [8.366, 3.127, 22.955], [1.143, 9.359, 19.276], [6.788, 7.845, 19.207], [4.903, 1.622, 14.666], [8.405, 3.93, 19.209], [4.141, 2.728, 19.1], [1.366, 3.126, 22.952], [6.625, 9.674, 23.328], [2.376, 4.027, 17.972], [0.923, 5.504, 16.03], [3.122, 7.234, 23.374], [-0.405, 2.855, 19.267], [8.43, 10.16, 17.704], [5.099, 0.909, 18.969], [4.718, 0.243, 16.035], [1.924, 3.868, 15.942], [10.118, 1.979, 23.375], [3.12, 5.791, 21.849], [8.371, 6.905, 21.563], [8.359, 9.593, 15.832], [4.53, 7.934, 19.208], [8.369, 1.657, 21.562], [2.192, 2.064, 18.45], [0.908, 10.612, 17.74], [3.124, 9.676, 23.326], [10.123, 7.232, 23.378], [3.514, 6.012, 19.74], [7.126, 6.412, 17.699], [4.877, 9.625, 21.369], [4.87, 1.653, 21.565], [5.861, 1.437, 17.236], [8.373, 8.378, 22.952], [6.619, 5.79, 21.852], [3.135, 1.367, 16.906], [1.69, 2.328, 14.421], [3.119, 0.54, 21.848], [6.61, 4.422, 23.329], [1.376, 9.625, 21.365], [8.826, 5.58, 18.354], [4.866, 3.128, 22.954], [0.71, 2.424, 16.872], [10.135, 8.93, 15.274], [8.357, 9.189, 19.409], [8.36, 4.377, 21.371], [6.624, 7.23, 23.38], [1.366, 4.375, 21.368], [4.305, 4.672, 18.552], [10.112, 4.422, 23.325], [3.115, 4.425, 23.326], [8.089, 2.75, 17.656], [5.527, 4.316, 14.024], [1.245, 0.244, 15.455], [3.204, 9.458, 15.518], [3.876, 2.875, 13.296], [9.824, 6.562, 14.86], [4.804, 9.618, 18.1], [2.907, 7.316, 16.154], [5.663, 8.586, 13.542], [8.599, 4.548, 14.263], [2.726, 4.718, 13.967], [2.599, 8.205, 18.515], [7.216, 2.72, 15.523], [0.006, 2.207, 12.807], [7.358, 4.317, 12.479], [5.596, 2.422, 12.064], [9.113, 1.041, 15.692], [7.866, 2.105, 13.255], [10.052, 8.183, 19.265], [4.854, 6.824, 14.882], [6.494, 5.035, 16.272]]}, "notes_on_the_results": {"known_limit": "Where our DFT code holds a lanthanide's 4f shell in the core, it uses pslibrary's PAW files with an added f projector. That projector was set by agreement with VASP, so a repeat in VASP isn't wholly independent. "}, "run_times": ["melt and quench of 2 cells with the learned potential PET-MAD, 64 runs (164 atoms): 3,929 to 6,379 s each on 4 vCPUs (AMD EPYC).", "r²SCAN relaxation in our DFT code, 128 runs (164 atoms): 197 to 1,053 s each on 16 vCPUs (AMD EPYC, Intel Xeon).", "HSE06 single point in our DFT code, 4 runs (164 atoms): 778 to 956 s each on 16 vCPUs (AMD EPYC, Intel Xeon)."]}